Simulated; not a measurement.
{"formula": "CsTl(SO4)2", "space_group": "R-3", "property": "Bader charges", "method": {"name": "r²SCAN, with Bader's analysis of the density", "program": "our DFT code", "known_error": "In our tests on over 100 crystals, our DFT code's and VASP's mean charges of an element differed by 0.01 e in the median, and by about 0.3 e at most, in perchlorates, where our DFT code's match a calculation with all the electrons."}, "notes": ["Sites are numbered by element in the order of the structure's list, and are given only where an element's atoms differ by 0.05 e or more.", "A Bader charge is not an oxidation state: in a salt it's usually smaller, and in an alloy it also counts how the atoms share the space.", "Our own script averages the atoms' charges, and gives any maximum of the density on a bond between two like atoms of a non-metal or metalloid to those atoms.", "The values leave out spin–orbit coupling.", "The remaining notes are on the crystal's structure and ground state.", "The gap in r²SCAN is typically 20 to 30% too narrow, by our tests."], "structure": {"cell": {"a": 5.018, "c": 26.67}, "sites": [["Cs", "3a", 0, 0, 0], ["Tl", "3b", 0, 0, 0.5], ["S", "6c", 0, 0, 0.2355], ["O", "6c", 0, 0, 0.29], ["O", "18f", 0.0034, 0.282, 0.2166]], "relaxed_in": "r²SCAN", "starting_structure": "a calculated one from the Alexandria database"}, "values": {"mean_charges_e": {"Cs": 0.93, "Tl": 1.87, "S": 4.06, "O": -1.37}, "charges_of_unlike_sites_e": {"O1": -1.42, "O2": -1.35}, "mean_basin_volumes_Å3": {"Cs": 36.2, "Tl": 15.2, "S": 3.6, "O": 16.2}}, "ground_state": {"method": "r²SCAN", "program": "our DFT code", "energy_above_hull_meV_per_atom": 0, "magnetic_order": "none"}, "notes_on_the_results": {"notes": ["The basins leave out 3% of the cell, where the density is under 0.001 electrons per bohr³."]}, "run_times": {"this_property": ["Our DFT code, r²SCAN single point with Bader charges (12 atoms, 242 k-points): 31 s on 4 vCPUs (Intel Xeon)."]}}